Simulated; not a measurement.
{"property": "adsorption energy", "adsorbate": "iPrOH", "adsorbate_name": "isopropanol", "adsorbate_formula": "C3H8O", "surface": "bare rutile TiO₂(110)", "series": ["Adsorption of water and the alcohols, ROH, on bare rutile TiO₂(110), changing the group R", "Adsorption of iPrOH on the bare (110) faces of rutile oxides, changing the metal", "Adsorption of iPrOH on rutile TiO₂(110), changing how the surface is ended"], "definition": "The energy of the slab with one adsorbate, less those of the relaxed clean slab and the free adsorbate, so that a negative one means binding. It has no zero-point, thermal or spin–orbit term.", "method": "Plane-wave PAW DFT, with a dipole correction and Gaussian smearing of 0.01 eV, extrapolated to none. r²SCAN+rVV10 relaxed the slabs at a cutoff of 570 eV with a shifted 2×2 mesh. rev-vdW-DF2, RPBE-D3, HSE06-D3 and ωB97M-V are self-consistent single points on those structures, at 510 eV (570 for ωB97M-V). D3 is the dftd3 library's, with zero damping for RPBE and Becke–Johnson damping for HSE06. The free adsorbate is in a box, at Γ, relaxed from a conformer that the learned potential OrbMol chose. The DFT code's cutoffs are the middle of a smooth edge, and its single points have its search for lower electronic states. The slab's runs have no spin, and that with the adsorbate was tested for a magnetic state.", "slab": "The slab was cut from the bulk crystal, with 3 trilayers, of which the lowest is held. Its back has split water, which stands in for the crystal below. Its cell has 78 O, 12 H and 36 Ti, and one adsorbate on one side, which is 0.87 per nm².", "search": "The learned potential PET-MAD with D3 and another learned potential proposed poses from 240 starts and 48 further moves. DFT took a few steps in 10 trials, and went on to relax 5. The search was for the whole molecule, and didn't look for its reactions, whose products may lie much lower. Starts were put in contact, so a barrier may lie between the gas and a structure here.", "known_errors": "Against 25 measured energies of small molecules on bare MgO, TiO₂ and ZnO, r²SCAN+rVV10 passed our check. It missed them by 0.12 eV on average (20% of their mean), always binding too strongly, and changes between like cases by 0.08 eV (23%). The other methods' errors in the energies were 9% in rev-vdW-DF2, 17% in RPBE-D3, 24% in HSE06-D3 and 19% in ωB97M-V. In 76 adsorptions of molecules on silicon and, less often, its oxide and nitride, mostly weak ones, the mean differences from our values corrected to CCSD(T) were 8% (0.05 eV) for r²SCAN+rVV10, 10% for rev-vdW-DF2, 12% for ωB97M-V, 15% for RPBE-D3 and 17% for HSE06-D3. In 70 random cases, two searches that were at least as thorough as this one differed by over 0.05 eV in five (by up to 1.2 eV, or about 50%), and in a sixth only one of them found a minimum with the molecule whole. So a lower structure is missed in a few per cent or more. In 25 cases, 1.3 to 2 times the area moved the energy by 0.02 eV on average (1%), and 0.19 at most. In 27 cases on nine crystalline faces, a slab half as thick again moved it by 0.01 eV on average (1%) and 0.08 at most, but on rutile TiO₂(110) the thickness moved it by up to 0.3 eV (12%).", "notes": ["Binding on this face swings with the number of layers. On the bare slab, split water is bound about 0.1 eV (8%) more strongly than the mean for six and seven layers, and NH₃ within 2% of it. The slab's highest filled level lies in its lower half, about 0.3 eV inside the upper half's gap."], "adsorption_energy_eV": {"r²SCAN+rVV10": -1.51, "rev-vdW-DF2": -1.31, "RPBE-D3": -1.24, "HSE06-D3": -1.52, "ωB97M-V": -1.55}, "agreement": "The 5 functionals agree on the sign. They span 0.31 eV, or 21% of r²SCAN+rVV10's value.", "log10_of_the_desorption_rate_per_s": {"about": "Only an estimate, which takes the binding energy for the barrier. Its prefactor of 1e16 per second is assumed, and could be off by two or three powers of ten. Each 0.1 eV of error in the energy is about another, and r²SCAN+rVV10 mostly binds too strongly, so the true rate is probably higher, and may lie outside the range. A reaction may come first.", "150 °C": {"r²SCAN+rVV10": -2, "range_over_the_functionals": [-2, 1]}, "300 °C": {"r²SCAN+rVV10": 3, "range_over_the_functionals": [2, 5]}}, "in_r²SCAN+rVV10": {"geometry": {"about": "A bond here is a distance within 0.4 Å of the sum of two covalent radii, or 0.3 Å with H.", "binding": "Its O is bonded to 1 Ti of the surface. It donates 1 hydrogen bond.", "bonds_to_the_surface": {"adsorbate O (which had bonds to 1 C and 1 H) to surface Ti (which had bonds to 5 O)": {"ang": [2.13], "bond_index_ICOBI": [0.33]}}, "hydrogen_bonds_ang": [{"adsorbate O–H···O": 1.9}], "height_of_its_lowest_O_over_the_outermost_O_ang": 0.78, "its_most_changed_bonds_free_and_adsorbed_ang": {"C–O": [[1.432, 1.46]], "O–H": [[0.961, 0.985]]}, "angles_free_and_adsorbed_deg": {"at its bonded O": [[108.0], [110.5]]}, "largest_move_in_the_slab_but_for_H_ang": {"O": 0.17}, "shortest_distance_to_its_periodic_images_ang": 7.66}, "parts_of_the_energy_eV": {"straining_the_slab": 0.33, "straining_the_adsorbate": 0.11, "joining_the_two_in_those_shapes": -1.95}, "rVV10's_term_within_the_whole_eV": -0.36, "bader_charges_e": {"net_on_the_adsorbate's_atoms": 0.09, "at_its_closest_bonds_before_and_after": {"adsorbate O (which had bonds to 1 C and 1 H)": [-1.11, -1.17], "surface Ti (which had bonds to 5 O)": [2.33, 2.37]}}, "dipole_of_the_free_adsorbate_debye": 1.6, "shift_of_the_vacuum_level_on_adsorption_eV": -0.9, "other_relaxed_structures": [{"binding": "1 of its H is bonded to 1 Ti of the surface. It donates 1 hydrogen bond.", "closest_bonds": ["adsorbate H (which had bonds to 1 C) to surface Ti (which had bonds to 5 O), 2.13 Å"], "energy_from_the_same_zero_eV": -0.7}], "structure": {"about": "In Å, from the slab's nearest atom, with z along the outward normal.", "cell_ang": [[10.972, 0.0, 0.0], [3.312, 10.46, 0.0], [0.0, 0.0, 31.0]], "adsorbate": ["C -1.77 2.05 3.16", "C -2.55 2.18 1.87", "C -3.59 1.08 1.71", "O -1.59 2.18 0.78", "H -1.28 1.08 3.22", "H -1.01 2.83 3.23", "H -2.44 2.14 4.02", "H -3.02 3.16 1.80", "H -4.34 1.35 0.96", "H -3.12 0.12 1.47", "H -4.15 0.96 2.64", "H -1.02 1.38 0.82"], "nearest_atoms_of_the_slab": ["O 0.00 0.00 0.00", "Ti -1.85 2.54 -1.31", "Ti -4.19 0.75 -1.46", "O -3.74 2.62 -1.13", "O 0.13 2.41 -1.23", "O -2.31 -1.82 -0.01", "O -2.32 0.60 -1.28", "O -3.73 5.11 0.00", "O -6.13 0.87 -1.10", "O -6.11 3.37 0.01", "O -1.34 4.38 -1.13", "Ti -1.11 -0.99 -1.10", "Ti 1.29 0.78 -1.09", "O -4.69 -1.10 -1.13", "O 2.45 1.65 0.00", "Ti -4.94 4.27 -1.07", "Ti 0.56 4.24 -1.46", "Ti -7.30 2.50 -1.07", "Ti -3.48 -2.73 -1.07", "O 0.12 -0.15 -2.55"]}}, "orbital_levels_from_the_vacuum_eV": {"about": "A thin slab's edges differ from a thick crystal's, and may be those of either face. An empty level within 1.2 eV of the vacuum is left out.", "r²SCAN+rVV10": {"clean_slab_over_the_whole_zone": {"highest_filled": -7.53, "lowest_empty": -5.3}, "free_adsorbate": {"highest_filled": -6.49}, "clean_slab_on_the_mesh": {"highest_filled": -7.59, "lowest_empty": -5.22}, "with_the_adsorbate_on_the_mesh": {"highest_filled": -6.69, "lowest_empty": -4.31, "shares_of_those_on_the_adsorbate": [0.0, 0.0]}}, "HSE06": {"clean_slab_over_the_whole_zone": {"highest_filled": -8.26, "lowest_empty": -4.88}, "free_adsorbate": {"highest_filled": -7.42}, "clean_slab_on_the_mesh": {"highest_filled": -8.33, "lowest_empty": -4.82}, "with_the_adsorbate_on_the_mesh": {"highest_filled": -7.44, "lowest_empty": -3.91, "shares_of_those_on_the_adsorbate": [0.0, 0.0]}}}, "runs_below": "They are those on the slab with its adsorbate, and any that ran out of memory. The references' had like inputs, and are left out with their warnings. The first steps were stopped after six on purpose, which the DFT code can call a failure.", "run_times": ["relaxations with a learned potential, and not DFT (138 atoms): 61 s on one shared H100.", "search for poses with the learned potential PET-MAD-S 1.6.0 and D3 (138 atoms): 1,207 s on 16 vCPUs (AMD EPYC).", "r²SCAN+rVV10 first steps from several poses in the DFT code, 3 runs (138 atoms): 963 to 2,469 s each on 8 vCPUs (Intel Xeon).", "r²SCAN+rVV10 relaxation, 5 runs (138 atoms): 265 to 2,067 s each on 8 vCPUs (AMD EPYC, Intel Xeon).", "r²SCAN+rVV10 single point, 3 runs (138 atoms): 523 to 1,002 s each on 16 vCPUs (Intel Xeon).", "rev-vdW-DF2 and RPBE single points (138 atoms): 120 s on 8 vCPUs (Intel Xeon).", "HSE06 single point (138 atoms): 1,652 s on 16 vCPUs (Intel Xeon).", "run in the DFT code that needed more memory: 3,752 s on 16 vCPUs (Intel Xeon).", "ωB97M-V single point (138 atoms): 1,838 s on 32 vCPUs (AMD EPYC)."]}